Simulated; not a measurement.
{"formula": "EuFeO3", "space_group": "Pnma", "property": "refractive index and optical absorption", "method": {"name": "r²SCAN+U by independent particles, moved to HSE06's gap, without excitons, local fields, phonons or spin–orbit coupling", "program": "dft", "known_error": "We have no test on magnets, and in our tests on 54 other crystals with direct gaps over 1.2 eV, it missed the refractive index measured below the gap by 3% on average."}, "notes": ["Spin–orbit coupling, which is left out, splits a partly filled f shell, and may change the gap and this spectrum markedly.", "HSE06 can hold up moments and open a false gap in a compound that is really a metal, as many with one d electron or a mixed valence are.", "The onsets share the error of HSE06's gap. In our tests on 44 magnetic insulators of 3d metals, HSE06 missed the measured gap, mostly an edge of absorption, by 0.7 eV on average, and was usually too wide.", "Coordinates of k are in the reciprocal axes of the conventional cell.", "The remaining notes are on the crystal's structure and ground state.", "r²SCAN puts Eu's filled 4f levels too high, which narrows the gap of a compound of divalent Eu or closes it, and its volume can be 5% too small. It also binds trivalent Eu too weakly, by about 0.6 eV for each Eu atom beyond its usual error, in our test against measurement.", "Beside the open 4f shell of trivalent Ce, Eu or Yb, the gap in r²SCAN+U usually opens at the 4f levels, and was 4 to 8 times too narrow in our tests on five oxides.", "r²SCAN+U can choose the wrong magnetic order, or give one to a crystal that really has none."], "caution": "Some of these results are doubtful; see the notes after them.", "structure": {"cell": {"a": 5.565, "b": 7.716, "c": 5.412}, "sites": [["Eu", "4c", 0.0502, 0.25, 0.493], ["Fe", "4a", 0, 0, 0], ["O", "4c", 0.472, 0.25, 0.5895], ["O", "8d", 0.1944, 0.5448, 0.6938]], "relaxed_in": "r²SCAN+U (U = 2.5 eV on Fe)", "starting_structure": "a measured one from the Crystallography Open Database"}, "values": {"refractive_index_at_long_wavelengths": 2.39, "electronic_permittivity": 5.72, "refractive_index_at_589_nm": 2.73, "refractive_index_at_589_nm_by_polarisation": {"along a": 2.73, "along b": 2.7, "along c": 2.77}, "birefringence_at_long_wavelengths": 0.046, "birefringence_at_589_nm": 0.119, "abbe_number": null, "onset_of_direct_absorption_at_1_per_μm_eV": 2.47, "onset_above_band_gap_eV": 0.12, "onset_of_direct_absorption_at_10_per_μm_eV": 2.54, "direct_absorption_at_589_nm_per_μm": 0, "efficiency_of_an_ideal_solar_cell_0.5_μm_thick_by_direct_absorption_percent": 12.9}, "ground_state": {"method": "r²SCAN+U", "program": "dft", "energy_above_hull_meV_per_atom": 0, "magnetic_order": "ferrimagnetic"}, "notes_on_the_results": {"notes": ["Every transition is moved up by 2.17 eV, which makes the least direct gap 2.39 eV, as in HSE06. The band gap in HSE06 is 2.35 eV, and without phonons nothing is absorbed between the two.", "The transition across r²SCAN+U's least direct gap, at the zone-boundary point k = (0, 0.5, 0.5), is forbidden or nearly so: its Kane energy 2|p|²/m is under 0.01 eV. No transition at that point up to 3.0 eV higher has a mean Kane energy of 1 eV.", "The polarisations' onsets lie close together: their spread, from where one reaches 1 per μm to where all do, is 0.04 eV.", "Up to 9 eV, the mean ε₂, smoothed by 0.1 eV, has peaks of 7.9 at 2.7 eV, 3.5 at 5.4 eV and 7.7 at 6.3 eV.", "The mean index rises by 1.3324 from 656 to 486 nm, for an Abbe number of 1.3, which doesn't count, since the crystal absorbs at or near those wavelengths.", "Sunlight (AM1.5G) offers 8.1 mA/cm² above the band gap of 2.35 eV, of which a film 500 nm thick on a mirror, with no reflection at its front, absorbs 6.8. With only the radiative loss of a perfect absorber with that gap, a film's efficiency would be 12.9%. That is as uncertain as the absorption near the edge.", "The shift exceeds the gap that it corrects, so the strength of the absorption near the edge is uncertain. Where that absorption is strong, the index is uncertain too, even at long wavelengths. In a magnet one shift for all transitions is crude, and those within an ion's own shell, which colour many such crystals, are missing. Its magnetic order, with its orbitals, has less symmetry than the given structure, and so adds to any difference between polarisations. Domains, or warmth, would average that part out. r²SCAN+U misplaces the f levels of Eu, so the transitions from or to them are unreliable.", "The order of its spins splits polarisations that the given structure makes alike, so the spread of the onsets is unsure, and the birefringence may owe something to that order.", "The remaining notes are on the crystal's structure and ground state.", "Its Eu has a moment of about 6 μB, which marks it as trivalent, or nearly so. The real trivalent ion has no moment in its ground state, since its orbital moment, which is left out here, cancels its spin. r²SCAN+U also puts its one empty majority-spin 4f level at or just above the Fermi level, which closes any real gap or makes it far too narrow."]}, "run_times": {"this_property": ["HSE06 single point with band energies (20 atoms, 36 k-points, bands at 7 k-points, spin-polarised): 78 s on 16 vCPUs (AMD EPYC).", "r²SCAN+U single point with independent-particle optics (20 atoms, 180 k-points, 90-point k-mesh for the optics, 236 bands, k·p interpolation between the k-points, spin-polarised): 2.0 min on 16 vCPUs (AMD EPYC).", "r²SCAN+U single point with independent-particle optics (20 atoms, 180 k-points, 1 k-point for the optics, 91 empty bands, spin-polarised): 1.9 min on 16 vCPUs (AMD EPYC).", "Together these used 83 vCPU-minutes."]}}